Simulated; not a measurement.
{"formula": "Y2OS", "space_group": "P4/nmm", "property": "relaxed structure and formation energy", "method": {"name": "r²SCAN", "program": "dft", "known_error": "On compounds other than oxides and halides in our tests, it missed measured formation enthalpies by 0.06 eV per atom and volumes by 1.6% on average. Its competing phases and elements may have used any of our builds. Put on one zero, their energies agreed within 0.13 meV per atom in nine of ten, but about one magnetic run in fifty ended in another state."}, "notes": ["A learned potential took the relaxation's first steps, and DFT finished it. No distortion of lower symmetry was looked for, except any that an order of spins or orbitals brings, so the crystal may be unstable against one.", "The hull is built from a list of measured and predicted phases of these elements, in the same method. Most of those were relaxed by a learned potential and then loosely by DFT, which in a few left the potential's cell as it was.", "In our tests the cohesive energies of 22 transition metals missed by 0.4 eV per atom on average, and a compound carries its elements' errors in proportion.", "The states at the Fermi level are averaged over about 0.1 eV.", "A label such as Y1 counts that element's sites, in the structure's order.", "The formation energy is relative to hcp Y (ferromagnetic in r²SCAN, unlike the real metal; the moments lower that metal by about 40 meV per Y atom), O₂ molecules and orthorhombic S₈.", "Our list of phases has no other structure of this formula, so none was compared."], "caution": "Some of these results are doubtful; see the notes after them.", "values": {"formation_energy_eV_per_atom": -2.676, "energy_above_hull_meV_per_atom": 90, "cohesive_energy_eV_per_atom": 6.19, "band_gap_eV": 0.0, "states_at_fermi_level_per_eV_per_atom": 0.14, "unenhanced_sommerfeld_coefficient_mJ_per_K2_per_mol_of_atoms": 0.32, "density_g_per_cm3": 4.55, "volume_Å3_per_atom": 20.6, "magnetic_order": "none", "dimensions_of_bonding": 3, "is_polar": false, "nearest_neighbours_Å": {"Y–O": 2.23, "Y–S": 2.71}, "neighbours": {"Y1": "4 O at 2.23 Å and 1 S at 2.86 Å [distorted YO₄S square pyramid]", "Y2": "5 S (1 at 2.71 and 4 at 2.77 Å) and 4 Y at 3.68 Å [YS₅ square pyramid]", "O": "4 Y at 2.23 Å", "S": "6 Y (1 at 2.71, 4 at 2.77 and 1 at 2.86 Å)"}, "shortest_distances_of_other_pairs_Å": {"Y–Y": 3.5}, "lowest_mixture_of_other_formulas": [{"formula": "Y2O2S", "space_group": "P-3m1", "share_of_atoms": 0.625, "formation_energy_eV_per_atom": -3.516, "structure_is_from": "the Materials Project"}, {"formula": "Y6S5", "space_group": "C2/m", "share_of_atoms": 0.275, "formation_energy_eV_per_atom": -2.068, "structure_is_from": "Alexandria"}, {"formula": "Y", "share_of_atoms": 0.1}], "energy_above_that_mixture_meV_per_atom": 90}, "structure": {"origin_choice": 2, "cell": {"a": 3.896, "c": 10.857}, "sites": [["Y", "2c", 0.25, 0.25, 0.0992], ["Y", "2c", 0.25, 0.25, 0.6127], ["O", "2a", 0.75, 0.25, 0], ["S", "2c", 0.25, 0.25, 0.3626]], "relaxed_in": "r²SCAN", "before_relaxation": {"source": "a calculated one from the Alexandria database", "space_group": "P4/nmm", "origin_choice": 2, "cell": {"a": 3.916, "c": 10.897}, "sites": [["Y", "2c", 0.25, 0.25, 0.1003], ["Y", "2c", 0.25, 0.25, 0.6121], ["O", "2a", 0.75, 0.25, 0], ["S", "2c", 0.25, 0.25, 0.3624]]}}, "notes_on_the_results": {"notes": ["Through its 4 O and 1 S, Y1 shares edges with 4 Y, and corners with 9 Y (Y–O/S–Y 96 to 180°). Through its 5 S, Y2 shares edges with 8 Y, and corners with 9 Y (Y–S–Y 96 to 180°).", "No lower state came from starting with parallel spins.", "It has no gap, as the valence and conduction bands overlap, by at least 0.30 eV.", "Its bands, in r²SCAN, touch or overlap only slightly, and that functional can close a real gap."]}, "run_times": {"relaxation_and_ground_state": ["The learned potential PET-MAD, first guess at the structure, which DFT may not use (8 atoms): 14 s on 4 vCPUs (AMD EPYC).", "r²SCAN single point, 5 runs (8 atoms): from 6 s (196 k-points, light settings) to 14 s (588 k-points) on 4 vCPUs (AMD EPYC), summing to 54 s.", "r²SCAN relaxation (8 atoms, 256 k-points, 5 steps): 18 s on 4 vCPUs (AMD EPYC).", "r²SCAN single point with band energies, 2 runs (8 atoms, 294 k-points): 10 s (bands at 23 k-points) and 14 s (bands at 146 k-points) on 4 vCPUs (AMD EPYC).", "r²SCAN single point with band energies (8 atoms, 294 k-points, bands at 436 k-points): 8 s on 16 vCPUs (AMD EPYC).", "Together these used 9.5 vCPU-minutes."]}}